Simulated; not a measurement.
{"formula": "IrAl", "space_group": "Pm-3m", "property": "lattice thermal conductivity", "of": {"temperature_K": 300}, "method": {"name": "the phonons' Boltzmann equation with three-phonon, four-phonon and isotope scattering but none by electrons, and wave-like tunnelling between branches, on forces from r²SCAN", "program": "The DFT code, phono3py 4.13 and FourPhonon 1.3, with our own scripts for the force constants", "known_error": "In our test on six metals, against the lattice's part in published calculations that have the electrons' scattering, three came within 15% and three were about 2 to 4 times too high, and four carbides and nitrides that we checked for their high values were 4 to 9 times too high."}, "notes": ["The conductivity is a mean over directions, for the perfect lattice as it is at 0 K, whether or not that survives to this temperature.", "The force constants were fitted to the forces in 72 randomly displaced supercells, without the long-range forces of Born charges, which need a gap.", "In r²SCAN the crystal has no gap, or one of under 0.1 eV. Heat that electrons carry, which is most of a good metal's, is left out, and so is their scattering of phonons. In our test, InAs, InSb and black phosphorus, whose calculated gaps are under 0.1 eV, came within 13% of their measured conductivities. Cu, TiC and θ-TaN came within 15% of the lattice's part in published calculations that have that scattering, but W was 4 times as high. Al was about 2 to 3.5 times as high as published even without it.", "The strongest bonds set the cubic forces' share, which says little of a loosely held atom.", "The carriers' medians are weighted by the heat that each mode carries, and that of the free path needn't be the product of the other two. These medians follow whichever modes still carry the heat, so more scattering can raise them.", "Branches are counted from the lowest at each wavevector.", "The phonons' mesh has 9,261 wavevectors, and a listed mode's share of the heat is that of all its equivalent wavevectors together. The modes nearest Γ also stand for the longer waves that the mesh misses, so their shares, and those of the lowest frequencies, depend on the mesh. The four-phonon rates are sampled at random, so the lifetime and share of a mode that is scattered mostly that way can be far off.", "The grains' walls are taken to scatter every phonon.", "The heat capacity and the diffusivity too are the vibrations' alone.", "The supercells' electrons are smeared by 0.2 eV, which weakens any anomaly that comes from the Fermi surface.", "Wavevectors q are in the reciprocal axes of the conventional cell.", "The values leave out spin–orbit coupling."], "values": {"conductivity_W_per_m_K": 46, "isotopically_pure_conductivity_W_per_m_K": 48, "conductivity_in_100_nm_grains_W_per_m_K": 26, "lattice_thermal_diffusivity_mm2_per_s": 17, "isochoric_heat_capacity_MJ_per_m3_K": 2.75, "heat_carriers": {"median_free_path_nm": 86, "median_speed_km_per_s": 1.9, "median_lifetime_ps": 29, "percent_of_heat_capacity_that_carries_half_the_heat": 9.7}, "frequency_below_which_heat_is_carried_cm-1": {"50%": 117, "90%": 153}, "percent_of_heat_by_frequency_cm-1": {"0 to 50": 6, "50 to 100": 24, "100 to 150": 58, "150 to 200": 5, "200 to 250": 0, "250 to 300": 1, "300 to 350": 5, "over 350": 1}, "percent_of_heat_by_branch": {"1": 28, "2": 37, "3": 29, "4": 3, "5": 2, "6": 2}, "modes_that_carry_the_most_heat": [{"branch": 3, "at": "q = (1/21, 0, 0)", "equivalent_wavevectors": 6, "frequency_cm-1": 28, "speed_km_per_s": 5.2, "lifetime_ps": 140, "percent_of_heat": 1.4}, {"branch": 3, "at": "q = (1/7, 2/21, 1/21)", "equivalent_wavevectors": 48, "frequency_cm-1": 96, "speed_km_per_s": 3.7, "lifetime_ps": 30, "percent_of_heat": 1.0}, {"branch": 3, "at": "q = (4/21, 2/21, 1/21)", "equivalent_wavevectors": 48, "frequency_cm-1": 113, "speed_km_per_s": 3.4, "lifetime_ps": 33, "percent_of_heat": 1.0}, {"branch": 3, "at": "q = (1/21, 1/21, 0)", "equivalent_wavevectors": 12, "frequency_cm-1": 41, "speed_km_per_s": 5.2, "lifetime_ps": 49, "percent_of_heat": 1.0}, {"branch": 3, "at": "q = (2/21, 1/21, 0)", "equivalent_wavevectors": 24, "frequency_cm-1": 62, "speed_km_per_s": 4.8, "lifetime_ps": 23, "percent_of_heat": 0.8}, {"branch": 3, "at": "q = (1/7, 1/21, 0)", "equivalent_wavevectors": 24, "frequency_cm-1": 84, "speed_km_per_s": 4.4, "lifetime_ps": 26, "percent_of_heat": 0.8}, {"branch": 3, "at": "q = (5/21, 2/21, 1/21)", "equivalent_wavevectors": 48, "frequency_cm-1": 129, "speed_km_per_s": 3.0, "lifetime_ps": 27, "percent_of_heat": 0.8}, {"branch": 3, "at": "q = (4/21, 1/7, 1/21)", "equivalent_wavevectors": 48, "frequency_cm-1": 120, "speed_km_per_s": 2.9, "lifetime_ps": 32, "percent_of_heat": 0.7}], "heat_capacity_weighted_anharmonic_linewidth_percent_of_frequency": 0.36, "cubic_forces_at_classical_thermal_displacements_percent_of_harmonic": 13, "four_phonon_percent_of_heat_carrying_phonons_scattering": 19, "tunnelling_percent_of_conductivity": 0}, "structure": {"cell": {"a": 2.993}, "sites": [["Ir", "1a", 0, 0, 0], ["Al", "1b", 0.5, 0.5, 0.5]], "relaxed_in": "r²SCAN", "starting_structure": "a calculated one from the Materials Project"}, "ground_state": {"method": "r²SCAN", "program": "dft", "energy_above_hull_meV_per_atom": 0, "magnetic_order": "none"}, "notes_on_the_results": {"notes": ["The conductivity would be 22% lower in the relaxation-time approximation.", "No value is given without four-phonon scattering, since it came out over three times as high or unphysical, as can happen where a mode has almost no three-phonon decay on the mesh.", "A separate calculation of its harmonic spectrum, by frozen waves, found no imaginary mode at its own wavevectors."]}, "run_times": {"this_property": ["Drawing of randomly displaced supercells: 1 s on 4 vCPUs (AMD EPYC).", "r²SCAN single point, 74 runs: from 6 s (18 atoms, 72 k-points) to 36 s (30 atoms, 100 k-points) on 16 vCPUs, summing to 16 min.", "r²SCAN single point, 2 runs (16 atoms, 72 k-points): 23 to 24 s each on 4 vCPUs (AMD EPYC).", "phono3py and FourPhonon, phonon Boltzmann transport with three-phonon scattering and randomly sampled four-phonon processes, after a fit of force constants to given forces (2 atoms, 9,261 three-phonon q-points): 2.3 min on 16 vCPUs (Intel Xeon).", "Together these used 5.0 vCPU-hours."]}}